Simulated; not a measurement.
{"formula": "Y3Ru2Zn4", "space_group": "C2/m", "property": "Mössbauer parameters", "of": {"nucleus": "99Ru"}, "method": {"name": "r²SCAN", "program": "dft", "known_error": "In our tests its isomer shifts missed 11 measured ones by 0.06 mm/s on average, of a range of 1.9."}, "notes": ["The parameters are for atoms at rest. Velocities are for the γ ray of 89.4 keV. The coupling is eQVzz, for the excited level's tabulated quadrupole moment Q of +231 mb (Stone, IAEA, INDC(NDS)-0833, 2021).", "The isomer shift is against Ru metal, from the density at the nucleus by a straight line that is fitted to the measured shifts of 11 sites. Four of those are complex ions, which we calculated in salts of our own choice. We haven't compared this nucleus's calculated couplings with measured ones."], "structure": {"cell": {"a": 9.747, "b": 4.55, "c": 8.352, "beta": 109.97}, "sites": [["Y", "2a", 0, 0, 0], ["Y", "4i", 0.3551, 0, 0.314], ["Ru", "4i", 0.3326, 0, 0.6554], ["Zn", "4i", 0.0821, 0, 0.4011], ["Zn", "4i", 0.2862, 0, 0.9319]], "relaxed_in": "r²SCAN", "starting_structure": "a calculated one from the Alexandria database"}, "values": {"sites": {"Ru": {"isomer_shift_mm_per_s": -0.27, "quadrupole_coupling_mm_per_s": 0.51, "Vzz_1e21_V_per_m2": 6.55, "asymmetry": 0.09, "Vzz_axis": "at 70° to its shortest bond (to Zn)"}}}, "ground_state": {"method": "r²SCAN", "program": "dft", "energy_above_hull_meV_per_atom": 80, "magnetic_order": "none"}, "notes_on_the_results": {"notes": ["By Löwdin's projections, Ru's d orbitals hold 7.82 electrons, and dxy + dx²−y² − (dxz + dyz)/2 − dz² is −0.05, with z along the axis of Vzz. These counts move charge from anions to cations, so they compare only between sites with like neighbours, and to about 0.03 electron. A positive imbalance makes Vzz more positive, but uneven p orbitals, which aren't counted, often outweigh it."]}, "run_times": {"this_property": ["r²SCAN single point with electric field gradients, 2 runs (9 atoms): 14 s (1,152 k-points) and 26 s (2,560 k-points) on 16 vCPUs (AMD EPYC).", "r²SCAN single point (9 atoms, 576 k-points): 17 s on 16 vCPUs (AMD EPYC).", "Together these used 15 vCPU-minutes."]}}